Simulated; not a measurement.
{"formula": "SrMgIn6", "space_group": "Amm2", "property": "electric field gradients and quadrupole couplings", "method": {"name": "r²SCAN", "program": "dft", "known_error": "In our tests on 74 crystals, 83 quadrupole couplings of various elements lay typically 10% from the measured ones, and within 25% four times in five, though small ones can be far off."}, "notes": ["The gradients are for atoms at rest. Vzz is the tensor's principal value of largest size. A coupling is the size of eQVzz/h, for the isotope's tabulated quadrupole moment Q (Stone, IAEA, INDC(NDS)-0833, 2021). A site's number counts its element's sites in the structure's order.", "Spin–orbit coupling is left out, which can move the gradients at and beside In. In our tests it moved some heavy elements' by next to nothing, and Bi's in Bi₂Se₃ by over half."], "caution": "Some of these results are doubtful; see the notes after them.", "values": {"sites": {"Sr": {"Vzz_1e21_V_per_m2": 1.51, "asymmetry": 0.97, "isotope": "87Sr", "quadrupole_coupling_size_MHz": 11.1, "highest_NQR_line_MHz": 1.7}, "Mg": {"Vzz_1e21_V_per_m2": -0.96, "asymmetry": 0.75, "isotope": "25Mg", "quadrupole_coupling_size_MHz": 4.64, "highest_NQR_line_MHz": 1.28}, "In1": {"Vzz_1e21_V_per_m2": -5.29, "asymmetry": 0.04, "Vzz_axis": "along b", "isotope": "115In", "quadrupole_coupling_size_MHz": 98.8, "highest_NQR_line_MHz": 16.5}, "In2": {"Vzz_1e21_V_per_m2": 6.47, "asymmetry": 0.51, "Vzz_axis": "along b", "isotope": "115In", "quadrupole_coupling_size_MHz": 121, "highest_NQR_line_MHz": 19.7}, "In3": {"Vzz_1e21_V_per_m2": 7.25, "asymmetry": 0.36, "Vzz_axis": "at 59° to its shortest bond (to Mg)", "isotope": "115In", "quadrupole_coupling_size_MHz": 135, "highest_NQR_line_MHz": 22.3}, "In4": {"Vzz_1e21_V_per_m2": -8.64, "asymmetry": 0.17, "Vzz_axis": "at 12° to its shortest bond (to In)", "isotope": "115In", "quadrupole_coupling_size_MHz": 161, "highest_NQR_line_MHz": 26.8}}}, "structure": {"cell": {"a": 4.645, "b": 7.65, "c": 12.452}, "sites": [["Sr", "2a", 0, 0, 0], ["Mg", "2b", 0.5, 0, 0.2405], ["In", "2a", 0, 0, 0.4489], ["In", "2b", 0.5, 0, 0.8013], ["In", "4d", 0, 0.2513, 0.7531], ["In", "4e", 0.5, 0.1945, 0.5768]], "relaxed_in": "r²SCAN", "starting_structure": "a calculated one from the Alexandria database"}, "ground_state": {"method": "r²SCAN", "program": "dft", "energy_above_hull_meV_per_atom": 85, "magnetic_order": "none"}, "notes_on_the_results": {"notes": ["By Löwdin's projections, In2's p orbital along the axis of Vzz holds 0.60 electrons, and the two across it 0.68 each on average; In3's p orbital along the axis of Vzz holds 0.61 electrons, and the two across it 0.76 each on average; In4's p orbital along the axis of Vzz holds 0.76 electrons, and the two across it 0.63 each on average. These counts move charge from anions to cations, so they compare only between sites with like neighbours, and to about 0.03 electron. In our tests an imbalance of under 0.2 electron followed the gradient poorly.", "At Sr and Mg, a coarser mesh of k-points may change the gradient by up to a quarter, or by 0.04 × 10²¹ V/m² where it is small.", "Where the asymmetry is near 1, Vzz's sign and axis say little."]}, "run_times": {"this_property": ["r²SCAN single point with electric field gradients, 2 runs (8 atoms): 17 s (864 k-points) and 28 s (1,944 k-points) on 16 vCPUs (AMD EPYC).", "r²SCAN single point (8 atoms, 384 k-points): 40 s on 4 vCPUs (AMD EPYC).", "Together these used 15 vCPU-minutes."]}}